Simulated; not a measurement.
{"formula": "Cs2Co3(N3)8", "space_group": "P2_1/c", "property": "effective masses", "method": {"name": "r²SCAN without spin–orbit coupling or phonons, as the bare bands' conductivity masses, averaged over each edge's carriers at 300 K", "program": "The DFT code and BoltzTraP2 26.3.1"}, "notes": ["A carrier's mass is the harmonic mean over directions.", "The distance to the next band is the least at one k-point, among the states within 0.1 eV of the edge.", "The moments are held in their order, which a real crystal may have lost at 300 K. Another order, even of nearly the same energy, can halve or double a heavy mass.", "Values are capped at 50 mₑ. A heavier mass is only rough, and the interpolation's noise can make it far too light.", "Coordinates of k are in the reciprocal axes of the conventional cell.", "The remaining notes are on the crystal's structure and ground state.", "r²SCAN makes azides too stable beside N₂. So an azide can seem stable though the real one would release energy by giving off N₂.", "r²SCAN can choose the wrong magnetic order, or give one to a crystal that really has none."], "caution": "Some of these results are doubtful; see the notes after them.", "structure": {"cell": {"a": 11.443, "b": 5.578, "c": 15.91, "beta": 115.82}, "sites": [["Cs", "4e", 0.4538, 0.1391, 0.8436], ["Co", "2a", 0, 0, 0], ["Co", "4e", -0.0016, 0.5007, 0.8936], ["N", "4e", 0.1073, 0.6843, 0.6244], ["N", "4e", 0.1023, 0.6814, 0.4395], ["N", "4e", 0.1103, 0.1662, 0.5295], ["N", "4e", 0.1261, 0.2405, 0.2846], ["N", "4e", 0.1366, 0.1343, 0.7286], ["N", "4e", 0.1263, 0.1145, 0.3431], ["N", "4e", 0.2082, 0.6416, 0.4454], ["N", "4e", 0.2171, 0.6548, 0.6799], ["N", "4e", 0.2266, 0.1474, 0.5681], ["N", "4e", 0.3104, 0.6046, 0.4509], ["N", "4e", 0.3232, 0.6264, 0.7349], ["N", "4e", 0.3375, 0.1258, 0.6061]], "relaxed_in": "r²SCAN", "starting_structure": "a measured one from the Crystallography Open Database"}, "values": {"electron_mass_mₑ": "over 50", "electron_masses_by_direction_mₑ": {"along a": "over 50", "along b": "over 50", "normal to the ab plane": "over 50"}, "electron_density_of_states_mass_mₑ": 21, "effective_density_of_conduction_states_at_300_K_per_cm3": 2.4e+21, "conduction_bottom_at": "zone-boundary point k = (0.5, 0.5, −0.5)", "distance_to_the_next_conduction_band_of_its_spin_eV": 0.02, "hole_mass_mₑ": 46, "hole_masses_by_direction_mₑ": {"along b": 20, "along [10−1]": "over 50", "at 20° from [101]": "over 50"}, "hole_density_of_states_mass_mₑ": 11, "effective_density_of_valence_states_at_300_K_per_cm3": 8.7e+20, "valence_top_at": "zone-boundary point k = (0, 0.5, 0)", "distance_to_the_next_valence_band_of_its_spin_eV": 0.03}, "ground_state": {"method": "r²SCAN", "program": "dft", "energy_above_hull_meV_per_atom": 349, "magnetic_order": "antiferromagnetic"}, "notes_on_the_results": {"notes": ["The conduction band comes within 0.02 eV of its bottom at the zone-boundary point k = (0.5, 0.5, 0) too.", "Electrons, whose edge lies at the zone-boundary point k = (0.5, 0.5, −0.5): 110 mₑ along a, 350 along b and 5700 normal to the ab plane, with a harmonic mean of 250. Their band comes within 0.02 eV of that edge at the zone-boundary point k = (0.5, 0.5, 0), where the gap counts as direct. Their density-of-states mass, with all bands and valleys, is 20.6 mₑ. At the edge's own wavevector, the next band of its spin lies 0.02 eV higher. Among the states within 0.1 eV of the edge, that vertical distance is no smaller.", "The valence band comes within 0.02 eV of its top at the zone-boundary point k = (0.5, 0.5, 0) too.", "Holes, whose edge lies at the zone-boundary point k = (0, 0.5, 0): 20.4 mₑ along b, 90 along [10−1] and 190 at 20° from [101], with a harmonic mean of 46.0. Their band comes within 0.02 eV of that edge at the zone-boundary point k = (0.5, 0.5, 0), where the gap counts as direct. Their density-of-states mass, with all bands and valleys, is 10.7 mₑ. At the edge's own wavevector, the next band of its spin lies 0.08 eV lower. Among the states within 0.1 eV of the edge, that vertical distance falls to about 0.03 eV.", "The gap of these bands, 1.40 eV, is well under HSE06's, 3.57, but HSE06 can overstate the gaps of such compounds, so either may be the nearer.", "The remaining notes are on the crystal's structure and ground state.", "Without a U, the gap in r²SCAN of a compound with moments on an open d shell can be several times too narrow."], "on_the_method": {"known_error": "We have no test on magnets or on bands as narrow as its electrons' and holes', whose masses depend strongly on the functional, and whose real carriers often hop as small polarons."}}, "run_times": {"this_property": ["r²SCAN single point with band energies, 5 runs (58 atoms, 48 k-points, spin-polarised): from 74 s (bands at 1 k-point) to 5.2 min (bands at 320 k-points) on 16 vCPUs, summing to 18 min.", "BoltzTraP2, band interpolation and Boltzmann transport (58 atoms, 22 bands, 31 irreducible k-points): 4 s on 4 vCPUs (AMD EPYC).", "Together these used 4.9 vCPU-hours."]}}